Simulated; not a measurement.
{"material": "Pnma NiSi(111) on Fm-3m YSb(100)", "family": "joints between two conductors", "design": {"substrate": "YSb", "film": "NiSi", "fit": 1}, "method": "One abrupt interface between two stoichiometric slabs in vacuum, at 0 K, with the film strained to the substrate. Indices are on the axes of each space group's standard setting. Each crystal was relaxed beforehand in r²SCAN+rVV10 in VASP. The learned potential PET-MAD ranked its faces and endings, and with D3 chose the arrangement, and but for magnetic metals and some other magnets set the film's thinning and inner displacements and each slab's far face, which DFT holds as they are. r²SCAN+rVV10 in our DFT code (PAW, 480 eV, dipole correction) relaxed up to 6 Å on each side of the interface, and the same atoms of each slab alone, for up to three pairs of endings. The values are those of the pair with the highest work of separation less the cost of its two cuts, which is the potential's less what the bare slabs gain in DFT.", "check_against_measurements": {"summary": "The works were compared with published values for 30 pairs. The 6 pairs of solid elements, whose values rest on estimated surface energies, were 0.27 J/m² off (root mean square), but the 24 of a metal on a carbide, nitride or boride, mostly measured as liquid drops and then raised by 28% (the median by which the solid metals' calculated surface energies exceed their liquids' measured surface tensions), were 1.3 J/m² too high on average, and their differences hardly beat predicting none (1.15 against 1.26 J/m²). The work functions of 41 faces, nearly all of elements, were 0.31 eV off, and 0.11 eV too low on average. Works between other compounds, and the distance, are unchecked. About a fifth of the library was added after this comparison: most of its magnets, ordered alloys and semimetals, every crystal of over 24 atoms, and those with Pr, Nd or a noble gas.", "properties": {"work of separation": {"bar": "missed, with an error in a change of 1.18 J/m², against a bar of 0.45 and 1.44 for predicting no change", "least_change_taken_as_resolved": "1.45 J/m²"}, "contact potential": {"bar": "missed, with an error in a change of 0.41 eV, against a bar of 0.30 and 0.82 for predicting no change", "least_change_taken_as_resolved": "0.45 eV"}}}, "warnings": ["Nothing tests how far the two crystals would react in time, or whether this interface could be grown. Other faces, endings or oxygen contents can give very different values."], "caution": "Some of these results are doubtful; see the notes after them.", "substrate": {"formula": "YSb", "space_group": "Fm-3m", "lattice_lengths_A": [6.192, 6.192, 6.192], "face": "(100)", "cells_in_the_ending": 1, "outer_planes_before_relaxing": "YSb, YSb at 3.1 Å", "on_the_relaxed_bare_face": "each element's outermost atom lies at a depth of 0.0 Å for Sb and 0.2 Å for Y", "bare_work_function_eV": 4.08}, "film": {"formula": "NiSi", "space_group": "Pnma", "lattice_lengths_A": [5.109, 3.329, 5.567], "face": "(111)", "cells_in_the_ending": 1, "outer_planes_before_relaxing": "Ni₂, NiSi at 1.1 Å, NiSi₂ at 1.4 Å, Si at 1.8 Å", "on_the_relaxed_bare_face": "each element's outermost atom lies at a depth of 0.0 Å for Ni and 0.7 Å for Si", "note": "The lattice lengths are the unstrained crystal's, and the bare levels the strained film's.", "bare_work_function_eV": 4.5}, "fit": "3 cells of NiSi(111) on 6 of YSb(100), with [1-10] along [001], in 115.0 Å² and 168 atoms; the film is strained by +2.6% and −1.5% in the plane and +0.0% along its normal", "values": {"work_of_separation_J_per_m2": 1.95, "shortest_distance_across_A": 2.49, "contact_potential_eV": 0.42}, "standard_errors": {}, "definitions": {"work_of_separation_J_per_m2": "The energy to part the interface into two relaxed slabs, with the film still strained.", "shortest_distance_across_A": "The shortest distance between an atom of the substrate and one of the film.", "contact_potential_eV": "The film's work function less the substrate's, on the bare faces that join."}, "search": ["the learned potential PET-MAD, with D3's dispersion, relaxed 30 placings of 3 pairs of endings, and has a work of separation of 2.14 J/m² for this one", "YSb ends, before relaxing and in one cell of its face, in YSb, YSb at 3.1 Å", "NiSi ends, before relaxing and in one cell of its face, in Ni₂, NiSi at 1.1 Å, NiSi₂ at 1.4 Å, Si at 1.8 Å"], "other_endings": ["in the same DFT with NiSi ending in Ni, NiSi at 0.8 Å, NiSi₂ at 1.2 Å, Si at 1.5 Å (the cut goes through a plane of Ni₂, and leaves it partly filled, with Ni), which ranks 0.24 J/m² behind: contact potential +0.71 eV and work of separation 1.62 J/m², with a bare work function of 4.80 eV for NiSi and Ni–Sb nearest across (its joined cell's furthest atom, of Y, moved 0.68 Å)", "in the same DFT with NiSi ending in NiSi, NiSi₂ at 0.4 Å, Si at 0.8 Å, Ni₂ at 1.6 Å, which ranks 0.48 J/m² behind: contact potential +0.78 eV and work of separation 1.48 J/m², with a bare work function of 4.86 eV for NiSi and Ni–Sb nearest across (its joined cell's furthest atom, of Ni, moved 0.36 Å)"], "bonding": "shortest distance across 2.49 Å (Ni–Sb, the film's atom first); contacts within 1.17 times their covalent radii and 0.7 Å of both atoms' shortest: Ni–Sb 10.4 per nm² at 2.49–3.03 Å, Ni–Y 11.3 per nm² at 2.62–3.47 Å, Si–Sb 1.7 per nm² at 2.83–2.90 Å, Si–Y 7.8 per nm² at 2.85–3.33 Å", "structure": {"cell_A": [[4.379, 4.379, 0.0], [-13.136, 13.136, 0.0], [0.0, 0.0, 35.84]], "symbols": "Y Sb Y Sb Y Sb Y Sb Y Sb Y Sb Y Sb Y Sb Y Sb Y Sb Y Sb Y Sb Y Sb Y Sb Y Sb Y Sb Y Sb Y Sb Y Sb Y Sb Y Sb Y Sb Y Sb Y Sb Si Ni Si Si Ni Si Ni Ni Si Ni Si Si Ni Si Ni Ni Si Ni Si Si Ni Si Ni Ni Si Ni Si Si Ni Si Ni Ni Si Ni Si Si Ni Si Ni Ni Si Ni Si Si Ni Si Ni Ni Si Ni Si Si Ni Si Ni Ni Si Ni Si Si Ni Si Ni Ni Si Ni Si Si Ni Si Ni Ni Si Ni Si Si Ni Si Ni Ni Si Ni Si Si Ni Si Ni Ni Si Ni Si Si Ni Si Ni Ni Si Ni Si Si Ni Si Ni Ni Si Ni Si Si Ni Si Ni Ni Si Ni Si Si Ni Si Ni Ni", "substrate_atoms": 48, "positions_from_the_learned_potential_A": [[-6.57, 10.96, 6.92], [-8.76, 8.77, 6.67], [-8.76, 8.76, 9.82], [-6.57, 10.95, 9.9], [-6.57, 10.94, 12.87], [-4.39, 13.13, 12.93], [-4.35, 12.98, 16.02], [-6.7, 10.93, 15.8], [-10.95, 10.96, 6.92], [-8.76, 13.14, 6.67], [-8.76, 13.14, 9.82], [-10.95, 10.95, 9.9], [-10.95, 10.95, 13.02], [-8.76, 13.14, 12.96], [-9.03, 13.05, 16.07], [-6.67, 15.1, 16.27], [-2.19, 6.58, 6.92], [-4.38, 4.39, 6.67], [-4.38, 4.38, 9.82], [-2.19, 6.57, 9.9], [-2.22, 6.51, 12.93], [-0.04, 8.72, 12.84], [-0.21, 8.54, 15.83], [-2.4, 6.45, 15.98], [-6.57, 6.58, 6.92], [-4.38, 8.77, 6.67], [-4.38, 8.76, 9.82], [-6.57, 6.57, 9.9], [-2.23, 10.92, 13.01], [-4.41, 8.72, 12.91], [-4.41, 8.8, 15.99], [-2.16, 10.85, 16.23], [2.19, 2.2, 6.92], [-0.0, 0.01, 6.67], [0.0, 0.01, 9.82], [2.19, 2.2, 9.9], [-10.88, 15.38, 12.95], [-13.07, 13.2, 12.95], [-12.61, 13.41, 16.01], [2.46, 2.62, 16.03], [-2.19, 2.2, 6.92], [-0.0, 4.39, 6.67], [0.0, 4.38, 9.82], [-2.19, 2.2, 9.9], [-2.17, 2.2, 12.96], [0.02, 4.38, 13.02], [-0.09, 4.42, 16.23], [2.17, 6.56, 16.09], [-3.0, 7.1, 29.17], [-2.88, 9.36, 28.99], [-2.27, 3.66, 28.97], [-6.3, 7.16, 28.93], [-1.21, 5.82, 28.7], [-0.83, 8.15, 28.55], [-3.53, 5.23, 27.84], [-4.52, 7.73, 27.55], [-2.68, 9.19, 26.79], [-6.87, 7.14, 26.58], [-1.8, 5.99, 26.47], [-2.83, 3.46, 26.4], [-0.67, 8.15, 26.19], [-4.84, 6.07, 26.05], [-3.06, 7.52, 25.3], [-4.04, 10.03, 25.04], [-6.62, 7.07, 24.32], [-3.48, 3.55, 24.11], [-1.33, 8.22, 23.96], [-2.38, 5.73, 23.91], [-4.61, 6.02, 23.75], [-4.39, 8.34, 23.55], [-2.61, 9.75, 22.83], [-0.66, 6.45, 22.58], [-3.26, 3.49, 21.84], [-3.06, 5.81, 21.65], [-5.26, 6.03, 21.49], [-1.97, 7.94, 21.39], [-4.19, 8.24, 21.27], [-1.06, 4.76, 21.18], [-6.53, 7.58, 20.42], [-0.27, 8.59, 20.04], [-2.84, 5.68, 19.34], [-2.62, 8.0, 19.12], [-4.87, 8.36, 18.94], [-1.53, 10.16, 19.04], [-0.91, 4.46, 18.98], [-0.68, 6.79, 18.5], [-3.19, 3.76, 18.09], [-4.27, 6.42, 17.71], [-0.08, 1.26, 29.17], [0.04, 3.53, 28.99], [-8.11, 15.34, 28.97], [1.0, 5.7, 28.93], [-11.43, 13.12, 28.7], [2.09, 2.32, 28.55], [-9.37, 16.9, 27.84], [-1.6, 1.89, 27.55], [0.24, 3.35, 26.79], [0.43, 5.68, 26.58], [-12.02, 13.29, 26.47], [-8.67, 15.14, 26.4], [2.25, 2.31, 26.19], [2.46, 4.61, 26.05], [-0.14, 1.68, 25.3], [-1.12, 4.19, 25.04], [0.68, 5.61, 24.32], [-9.32, 15.23, 24.11], [1.59, 2.38, 23.96], [-12.6, 13.03, 23.91], [2.69, 4.56, 23.75], [-1.47, 2.5, 23.55], [0.34, 3.92, 22.85], [-10.87, 13.73, 22.54], [-9.07, 15.19, 21.82], [4.31, 4.35, 21.54], [2.07, 4.66, 21.48], [1.02, 2.15, 21.4], [-1.22, 2.45, 21.27], [-11.17, 12.05, 20.96], [0.73, 6.18, 20.36], [2.74, 2.83, 20.03], [-12.93, 12.99, 19.22], [0.37, 2.12, 19.17], [-1.84, 2.23, 18.97], [1.25, 4.29, 19.1], [-10.85, 11.99, 18.61], [-10.75, 14.3, 18.46], [-8.9, 15.6, 17.87], [2.87, 4.71, 17.71], [-5.92, 12.94, 29.17], [-10.18, 10.82, 28.99], [-5.19, 9.5, 28.97], [-9.22, 13.0, 28.93], [-4.13, 11.66, 28.7], [-8.13, 9.61, 28.55], [-6.45, 11.07, 27.84], [-7.43, 13.57, 27.55], [-9.98, 10.65, 26.79], [-9.79, 12.98, 26.58], [-4.72, 11.83, 26.47], [-5.75, 9.3, 26.4], [-7.97, 9.61, 26.19], [-7.76, 11.91, 26.05], [-5.98, 13.36, 25.3], [-11.34, 11.49, 25.04], [-9.53, 12.91, 24.32], [-6.4, 9.39, 24.11], [-8.62, 9.68, 23.96], [-5.3, 11.57, 23.91], [-7.53, 11.86, 23.75], [-7.31, 14.18, 23.55], [-9.89, 11.23, 22.82], [-3.58, 12.25, 22.57], [-6.15, 9.31, 21.87], [-5.93, 11.65, 21.65], [-8.17, 11.98, 21.48], [-9.22, 9.42, 21.44], [-7.05, 14.12, 21.29], [-3.95, 10.55, 21.03], [-9.4, 13.51, 20.31], [-7.47, 10.18, 20.19], [-5.66, 11.67, 19.38], [-5.33, 13.99, 19.17], [-7.6, 14.23, 19.04], [-8.58, 11.73, 18.91], [-3.71, 10.52, 18.72], [-7.74, 8.48, 18.7], [-6.18, 9.97, 18.02], [-6.85, 12.62, 17.68]], "relaxed_positions_A": [[-6.57, 10.96, 6.92], [-8.76, 8.77, 6.67], [-8.76, 8.76, 9.82], [-6.57, 10.95, 9.9], [-6.57, 10.93, 12.9], [-4.39, 13.13, 12.94], [-4.35, 13.0, 16.02], [-6.67, 10.92, 15.85], [-10.95, 10.96, 6.92], [-8.76, 13.14, 6.67], [-8.76, 13.14, 9.82], [-10.95, 10.95, 9.9], [-10.95, 10.96, 12.99], [-8.75, 13.15, 12.98], [-9.01, 13.05, 16.09], [-6.68, 15.09, 16.33], [-2.19, 6.58, 6.92], [-4.38, 4.39, 6.67], [-4.38, 4.38, 9.82], [-2.19, 6.57, 9.9], [-2.23, 6.51, 12.92], [-0.05, 8.71, 12.86], [-0.23, 8.54, 15.84], [-2.41, 6.43, 15.96], [-6.57, 6.58, 6.92], [-4.38, 8.77, 6.67], [-4.38, 8.76, 9.82], [-6.57, 6.57, 9.9], [-2.21, 10.95, 12.98], [-4.39, 8.74, 12.93], [-4.39, 8.79, 16.02], [-2.14, 10.87, 16.23], [2.19, 2.2, 6.92], [-0.0, 0.01, 6.67], [0.0, 0.01, 9.82], [2.19, 2.2, 9.9], [-10.88, 15.39, 12.95], [-13.08, 13.2, 12.97], [-12.61, 13.41, 16.02], [2.45, 2.63, 16.06], [-2.19, 2.2, 6.92], [-0.0, 4.39, 6.67], [0.0, 4.38, 9.82], [-2.19, 2.2, 9.9], [-2.19, 2.2, 12.96], [0.01, 4.38, 13.01], [-0.1, 4.43, 16.24], [2.16, 6.6, 16.12], [-3.02, 7.1, 29.21], [-2.9, 9.36, 29.03], [-2.29, 3.66, 29.01], [-6.32, 7.16, 28.97], [-1.23, 5.82, 28.74], [-0.85, 8.15, 28.59], [-3.55, 5.22, 27.88], [-4.54, 7.73, 27.59], [-2.7, 9.19, 26.83], [-6.89, 7.14, 26.62], [-1.82, 5.99, 26.51], [-2.85, 3.46, 26.45], [-0.69, 8.15, 26.23], [-4.86, 6.07, 26.09], [-3.08, 7.52, 25.34], [-4.06, 10.03, 25.08], [-6.64, 7.07, 24.36], [-3.5, 3.55, 24.15], [-1.35, 8.22, 24.0], [-2.4, 5.73, 23.95], [-4.63, 6.02, 23.79], [-4.41, 8.33, 23.59], [-2.62, 9.75, 22.86], [-0.67, 6.45, 22.62], [-3.27, 3.5, 21.86], [-3.06, 5.82, 21.68], [-5.26, 6.05, 21.52], [-1.97, 7.94, 21.41], [-4.19, 8.25, 21.3], [-1.05, 4.76, 21.21], [-6.51, 7.61, 20.41], [-0.25, 8.62, 20.07], [-2.81, 5.66, 19.36], [-2.58, 7.99, 19.15], [-4.82, 8.33, 18.96], [-1.53, 10.15, 19.03], [-0.88, 4.47, 19.03], [-0.66, 6.79, 18.53], [-3.19, 3.76, 18.11], [-4.24, 6.39, 17.73], [-0.1, 1.26, 29.21], [0.02, 3.52, 29.03], [-8.13, 15.34, 29.01], [0.98, 5.7, 28.97], [-11.45, 13.12, 28.74], [2.07, 2.31, 28.59], [-9.39, 16.9, 27.88], [-1.62, 1.89, 27.59], [0.22, 3.35, 26.83], [0.41, 5.68, 26.62], [-12.04, 13.29, 26.51], [-8.69, 15.14, 26.45], [2.23, 2.31, 26.23], [2.44, 4.61, 26.09], [-0.16, 1.68, 25.34], [-1.14, 4.19, 25.08], [0.66, 5.61, 24.36], [-9.34, 15.22, 24.15], [1.57, 2.38, 24.0], [-12.62, 13.03, 23.95], [2.67, 4.56, 23.79], [-1.49, 2.5, 23.59], [0.32, 3.92, 22.89], [-10.89, 13.73, 22.58], [-9.07, 15.19, 21.86], [4.29, 4.37, 21.56], [2.04, 4.66, 21.51], [1.01, 2.14, 21.44], [-1.22, 2.45, 21.3], [-11.2, 12.06, 21.0], [0.74, 6.2, 20.38], [2.73, 2.83, 20.09], [-12.94, 13.0, 19.23], [0.39, 2.13, 19.21], [-1.83, 2.25, 18.99], [1.28, 4.3, 19.08], [-10.87, 11.98, 18.65], [-10.76, 14.3, 18.49], [-8.91, 15.6, 17.9], [2.91, 4.76, 17.71], [-5.94, 12.93, 29.21], [-10.2, 10.82, 29.03], [-5.21, 9.5, 29.01], [-9.24, 13.0, 28.97], [-4.15, 11.66, 28.74], [-8.15, 9.61, 28.59], [-6.47, 11.06, 27.88], [-7.46, 13.57, 27.59], [-10.0, 10.65, 26.83], [-9.81, 12.97, 26.62], [-4.74, 11.83, 26.51], [-5.77, 9.3, 26.45], [-7.99, 9.61, 26.23], [-7.78, 11.91, 26.09], [-6.0, 13.36, 25.34], [-11.36, 11.49, 25.08], [-9.55, 12.91, 24.36], [-6.42, 9.38, 24.15], [-8.64, 9.67, 24.0], [-5.32, 11.57, 23.95], [-7.55, 11.86, 23.79], [-7.33, 14.17, 23.59], [-9.91, 11.24, 22.85], [-3.59, 12.25, 22.61], [-6.16, 9.33, 21.89], [-5.95, 11.66, 21.67], [-8.18, 11.98, 21.52], [-9.22, 9.43, 21.47], [-7.06, 14.13, 21.31], [-3.96, 10.57, 21.08], [-9.41, 13.51, 20.34], [-7.48, 10.19, 20.21], [-5.64, 11.64, 19.37], [-5.35, 13.98, 19.2], [-7.62, 14.21, 19.05], [-8.61, 11.73, 18.92], [-3.7, 10.47, 18.8], [-7.8, 8.46, 18.72], [-6.18, 9.9, 18.07], [-6.87, 12.57, 17.72]], "largest_force_eV_per_A": 0.033}, "notes_on_the_results": {"warnings": ["YSb has few states at its Fermi level, which its faces, strain or doping can therefore move, and it's calculated without spin–orbit coupling."]}, "run_times": ["structure search with the learned potential PET-MAD and D3 (168 atoms): 404 s on 16 vCPUs (AMD EPYC).", "r²SCAN+rVV10 relaxation of a slab in our DFT code, 7 runs (48 to 168 atoms): 100 to 2,210 s each on 16 vCPUs (Intel Xeon).", "r²SCAN+rVV10 single point of a slab in our DFT code, 6 runs (120 to 168 atoms): 189 to 806 s each on 60 vCPUs (AMD EPYC, Intel Xeon).", "r²SCAN+rVV10 single point of a slab in our DFT code (48 atoms): 190 s on 16 vCPUs (Intel Xeon)."]}